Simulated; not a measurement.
{"formula": "Ra2SrNpO6", "space_group": "P2_1/c", "property": "electric field gradients and quadrupole couplings", "method": {"name": "r²SCAN+U (U = 1 eV on Np)", "program": "dft", "known_error": "In our tests on 74 crystals, none a known magnet or with a U, 83 quadrupole couplings lay typically 10% from the measured ones, but small ones can be far off, and in four salts with nearly degenerate d orbitals Fe's Mössbauer splittings were mostly 1.6 to 3 times too large."}, "notes": ["The gradients are for atoms at rest. Vzz is the tensor's principal value of largest size. A coupling is the size of eQVzz/h, for the isotope's tabulated quadrupole moment Q (Stone, IAEA, INDC(NDS)-0833, 2021). A site's number counts its element's sites in the structure's order.", "Spin–orbit coupling is left out, which can move the gradients at and beside Np. In our tests it moved some heavy elements' by next to nothing, and Bi's in Bi₂Se₃ by over half.", "We haven't compared a gradient at Ra with measurement, so the known error doesn't cover it.", "The gradients are those of the magnetic state, whose order, uneven filling of the orbitals or slight distortion can give a site a gradient or an asymmetry that the structure's symmetry forbids. Where it makes a site's atoms differ, the largest is given. An NQR line leaves out the hyperfine field of that order, which would split it.", "The remaining notes are on the crystal's structure and ground state.", "Nearly all the compounds of Ra from which the hull is built are copies of like elements' compounds, so a missing competing phase is likelier than usual.", "The ground state's moments on neptunium are the spins alone, without the orbital moments that spin–orbit coupling brings. The real moments on neptunium, and their order, may be quite different, or they may vanish.", "With spin–orbit coupling a gap in r²SCAN+U is usually too narrow, so it needn't be nearer the real one than the gap without.", "r²SCAN+U can choose the wrong magnetic order, or give one to a crystal that really has none."], "caution": "Some of these results are doubtful; see the notes after them.", "structure": {"cell": {"a": 6.357, "b": 6.296, "c": 10.907, "beta": 125.26}, "sites": [["Ra", "4e", 0.2559, 0.0144, 0.7508], ["Sr", "2a", 0, 0, 0], ["Np", "2d", 0.5, 0, 0.5], ["O", "4e", 0.2043, 0.0107, 0.2729], ["O", "4e", 0.2912, 0.7117, 0.036], ["O", "4e", 0.3311, 0.2506, 0.0388]], "relaxed_in": "r²SCAN+U (U = 1 eV on Np)", "starting_structure": "a guess, made by putting other elements into another crystal's structure, with its cell estimated from like compounds, by learned potentials and a fit to DFT's volumes"}, "values": {"sites": {"Ra": {"Vzz_1e21_V_per_m2": -13.8, "asymmetry": 0.21}, "Sr": {"Vzz_1e21_V_per_m2": -1.5, "asymmetry": 0.75, "isotope": "87Sr", "quadrupole_coupling_size_MHz": 11.0, "highest_NQR_line_MHz": 1.75}, "Np": {"Vzz_1e21_V_per_m2": null}, "O1": {"Vzz_1e21_V_per_m2": 1.62, "asymmetry": 0.7, "Vzz_axis": "towards a neighbouring Np", "isotope": "17O", "quadrupole_coupling_size_MHz": 1.0, "highest_NQR_line_MHz": 0.278}, "O2": {"Vzz_1e21_V_per_m2": 1.4, "asymmetry": 0.48, "Vzz_axis": "towards a neighbouring Np", "isotope": "17O", "quadrupole_coupling_size_MHz": 0.866, "highest_NQR_line_MHz": 0.249}, "O3": {"Vzz_1e21_V_per_m2": 1.43, "asymmetry": 0.51, "Vzz_axis": "towards a neighbouring Np", "isotope": "17O", "quadrupole_coupling_size_MHz": 0.884, "highest_NQR_line_MHz": 0.254}}}, "ground_state": {"method": "r²SCAN+U", "program": "dft", "energy_above_hull_meV_per_atom": 0, "magnetic_order": "antiferromagnetic"}, "notes_on_the_results": {"notes": ["In 10²¹ V/m², Vzz comes out as −6.19 (asymmetry 0.84) at Np. That isn't given as a value, since the f shell may be partly filled, and this calculation can't be relied on for which of its orbitals are filled.", "By Löwdin's projections, O1's p orbital along the axis of Vzz holds 1.54 electrons, and the two across it 1.64 each on average; O2's p orbital along the axis of Vzz holds 1.55 electrons, and the two across it 1.64 each on average; O3's p orbital along the axis of Vzz holds 1.55 electrons, and the two across it 1.64 each on average. These counts move charge from anions to cations, so they compare only between sites with like neighbours, and to about 0.03 electron. In our tests an imbalance of under 0.2 electron followed the gradient poorly.", "Where the asymmetry is near 1, Vzz's sign and axis say little.", "The remaining notes are on the crystal's structure and ground state.", "The electrons with a U may settle in several states, and this is the lowest that a search found in this cell.", "The ground state's band edges weren't searched for again with spin–orbit coupling, so its gap with that may be too wide."]}, "run_times": {"this_property": ["r²SCAN+U single point with electric field gradients (40 atoms, 54 k-points, spin-polarised): 62 s on 16 vCPUs (Intel Xeon).", "r²SCAN+U single point (40 atoms, 54 k-points, spin-polarised): 1.7 min on 16 vCPUs (Intel Xeon).", "Together these used 43 vCPU-minutes."]}}